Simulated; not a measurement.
{"formula": "HfTiMoNi", "space_group": "F-43m", "property": "Bader charges", "method": {"name": "r²SCAN, with Bader's analysis of the density", "program": "our DFT code", "known_error": "In our tests on over 100 crystals, our DFT code's and VASP's mean charges of an element differed by 0.01 e in the median, and by about 0.3 e at most, in perchlorates, where our DFT code's match a calculation with all the electrons."}, "notes": ["A Bader charge is not an oxidation state: in a salt it's usually smaller, and in an alloy it also counts how the atoms share the space.", "Our own script averages the atoms' charges, and gives any maximum of the density on a bond between two like atoms of a non-metal or metalloid to those atoms.", "Electrons between the atoms, as in an electride, count as an atom's unless the density has a maximum there.", "The values leave out spin–orbit coupling."], "structure": {"cell": {"a": 6.302}, "sites": [["Hf", "4a", 0, 0, 0], ["Ti", "4b", 0.5, 0.5, 0.5], ["Mo", "4c", 0.25, 0.25, 0.25], ["Ni", "4d", 0.75, 0.75, 0.75]], "relaxed_in": "r²SCAN", "starting_structure": "a calculated one from the Alexandria database"}, "values": {"mean_charges_e": {"Hf": 1.19, "Ti": 1.25, "Mo": -1.23, "Ni": -1.2}, "mean_basin_volumes_Å3": {"Hf": 14.1, "Ti": 10.5, "Mo": 21.2, "Ni": 16.8}}, "ground_state": {"method": "r²SCAN", "program": "our DFT code", "energy_above_hull_meV_per_atom": 80, "magnetic_order": "none"}, "run_times": {"this_property": ["Our DFT code, r²SCAN single point with Bader charges (4 atoms, 15×15×15 k-mesh): 13 s on 4 vCPUs (Intel Xeon)."]}}